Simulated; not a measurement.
{"formula": "Cu4HgF12", "space_group": "Immm", "property": "Bader charges", "method": {"name": "r²SCAN, with Bader's analysis of the density", "program": "our DFT code", "known_error": "In our tests on over 100 crystals, our DFT code's and VASP's mean charges of an element differed by 0.01 e in the median, and by about 0.3 e at most, in perchlorates, where our DFT code's match a calculation with all the electrons."}, "notes": ["A Bader charge is not an oxidation state: in a salt it's usually smaller, and in an alloy it also counts how the atoms share the space.", "Our own script averages the atoms' charges, and gives any maximum of the density on a bond between two like atoms of a non-metal or metalloid to those atoms.", "Electrons between the atoms, as in an electride, count as an atom's unless the density has a maximum there.", "The values leave out spin–orbit coupling.", "The remaining notes are on the crystal's structure and ground state.", "Without a U, r²SCAN can turn an insulating oxide or halide with moments into a metal.", "r²SCAN can give a metal moments that are too large, or that the real one lacks, and can choose the wrong order."], "structure": {"cell": {"a": 7.361, "b": 7.502, "c": 7.92}, "sites": [["Cu", "8k", 0.25, 0.25, 0.25], ["Hg", "2a", 0, 0, 0], ["F", "8l", 0, 0.2955, 0.2734], ["F", "8m", 0.1968, 0, 0.258], ["F", "8n", 0.212, 0.2304, 0]], "relaxed_in": "r²SCAN", "starting_structure": "a calculated one from the Alexandria database"}, "values": {"mean_charges_e": {"Cu": 1.64, "Hg": 1.36, "F": -0.66}, "mean_basin_volumes_Å3": {"Cu": 7.6, "Hg": 15.8, "F": 13.5}}, "ground_state": {"method": "r²SCAN", "program": "our DFT code", "energy_above_hull_meV_per_atom": 3, "magnetic_order": "antiferromagnetic"}, "notes_on_the_results": {"notes": ["The basins leave out 5% of the cell, where the density is under 0.001 electrons per bohr³.", "The remaining notes are on the crystal's structure and ground state.", "The crystal's relaxation began in space group I4/mmm with 17 atoms in the primitive cell, and didn't keep that symmetry."]}, "run_times": {"this_property": ["Our DFT code, r²SCAN single point with Bader charges (17 atoms, 500 k-points, spin-polarised): 93 s on 16 vCPUs (Intel Xeon)."]}}